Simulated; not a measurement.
{"formula": "RbTlS2", "space_group": "I4/mcm", "property": "orbital make-up of the electronic states", "method": {"name": "r²SCAN+rVV10, with Löwdin's projections of the states", "program": "our DFT code", "known_error": "In our tests on 61 crystals, our DFT code and VASP agreed within 0.05 eV on a centre and 1 point on a share nine times in ten, but another choice of orbitals often changes a share by 10 to 60% of itself, and typically moves a centre by 0.1 eV, or by 0.3 for an early metal's d and 0.7 for a metal's p."}, "notes": ["Our DFT code projects the states on free atoms' orbitals, made orthogonal by Löwdin's method, and our own script averages over energy, so counts and shares are approximate.", "A shell's centre is the mean energy of the middle 80% of its filled states, over all its element's atoms, and its marks are the means around their 10% and 90% points. Its count includes its share of the bonds, so a formally empty shell has one too.", "Energies are from the valence-band top, and states are counted down to −17 eV. A shell may have gaps between its marks, so its centre is a mean and needn't be a level. Weight in a distant band can pull a mark far out, and the centre too.", "The shares of the highest filled and the lowest empty state are means over any states that are degenerate with them. Those within 0.3 eV can differ, since a flatter band nearby can outweigh that state.", "The rest of the states lies in shells that aren't named, such as most elements' outer s, or in no orbital, as between the atoms. Most metals' empty p shells aren't projected on, so their neighbours' counts and shares take in part of that weight.", "These states are calculated without spin–orbit coupling, which would split Rb 4p and Tl 6p.", "The remaining notes are on the crystal's structure and ground state.", "The gap in r²SCAN+rVV10 is typically 20 to 30% too narrow, by our tests."], "values": {"filled_shells": {"Rb 4p": {"electrons_per_atom": 6.0, "centre_eV": -10.04, "lower_mark_eV": -10.6, "upper_mark_eV": -9.6}, "Tl 6s": {"electrons_per_atom": 1.2, "centre_eV": -5.89, "lower_mark_eV": -12.0, "upper_mark_eV": -4.7}, "Tl 6p": {"electrons_per_atom": 1.5, "centre_eV": null, "lower_mark_eV": null, "upper_mark_eV": -1.3}, "S 3p": {"electrons_per_atom": 4.8, "centre_eV": -1.37, "lower_mark_eV": -4.1, "upper_mark_eV": -0.5}}, "shares_within_0.3_eV_of_the_valence_band_top_percent": {"S 3p": 96, "Tl 6p": 1, "the rest": 4}, "shares_within_0.3_eV_of_the_conduction_band_bottom_percent": {"S 3p": 49, "Tl 6s": 34, "Tl 6p": 2, "the rest": 15}, "shares_of_the_highest_filled_state_percent": {"S 3p": 96, "the rest": 3}, "shares_of_the_lowest_empty_state_percent": {"S 3p": 42, "Tl 6s": 19, "the rest": 38}}, "structure": {"cell": {"a": 7.952, "c": 6.951}, "sites": [["Rb", "4a", 0, 0, 0.25], ["Tl", "4b", 0, 0.5, 0.25], ["S", "8h", 0.1685, 0.6685, 0]], "relaxed_in": "r²SCAN+rVV10", "starting_structure": "a calculated one from the Alexandria database"}, "ground_state": {"method": "r²SCAN+rVV10", "program": "our DFT code", "energy_above_hull_meV_per_atom": 0, "magnetic_order": "none"}, "notes_on_the_results": {"notes": ["Part of Tl 6p lies far down, among the s bands, which pull its lower mark down to −12.5 eV, and can pull its centre too, which comes out at −5.03 eV, so neither is given as a value.", "The highest energy at which Rb 4p holds most of the states is −9.53 eV, with no empty range between that and the next filled states."]}, "run_times": {"this_property": ["Our DFT code, r²SCAN+rVV10 single point with density of states (8 atoms, 5×5×5 k-mesh, 11×11×11 k-mesh for the density of states): 16 s on 16 vCPUs (Intel Xeon)."]}}